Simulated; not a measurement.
{"material": "amorphous Si₀.₆Al₀.₄O₁.₈ on InAs", "family": "amorphous insulators on silicon, germanium and other cubic channels", "design": {"channel": "InAs", "host": "Si", "guest": "Al", "share": 0.4, "nitrogen": 0}, "what": "one periodic stack of amorphous Si₀.₆Al₀.₄O₁.₈ and InAs(001), with two interfaces", "formula": "Al26In48As40O129Si39", "method": "A stack is periodic, with two abrupt interfaces on InAs(001), and has no native oxide, interlayer, hydrogen or fixed charge. Both of the channel's faces end in In. The insulator has just enough extra anions to take the electrons of the faces' cut bonds. The insulator was melted and quenched between the faces by the learned potential PET-MAD, with every mass set to 25 u, under restraints that keep the channel whole, its back bonds free of anions, the anions apart and the film unpolarised. Then r²SCAN relaxed it for up to about eight steps at one k-point, with the channel's inner planes held, and lined up the two sides by the potentials at their atoms. The insulator's edges are medians over 6 cells of the glass alone, which PET-MAD quenched and r²SCAN relaxed. They are from PBE0 with 1/ε∞ of exact exchange, in one snapshot of PET-MAD's zero-point and 300 K vibrations. The channel's edges are HSE06's at r²SCAN's lattice, with the valence edge raised as spin–orbit coupling raises r²SCAN's. The code is our DFT code, but for the channel's lattice and spin–orbit shift and the glass's ε∞, which are VASP's.", "check_against_measurements": {"summary": "This method failed its check, against internal photoemission from one group on 12 channels and photoemission from seven groups on silicon. Between channels, a change in the insulator's conduction edge over the channel's valence edge was 0.68 eV off (root mean square), where 0.5 was allowed and predicting no change gives 0.70. A change of insulator was 0.69 eV off for electrons, against 0.64, and 0.87 for holes, against 0.92. Without silica, both were about twice as far off as predicting no change. Against internal photoemission, the conduction edges of insulators other than silica lay 0.5 eV too low on silicon, on average, and 0.5 eV too high on germanium. Barriers for holes were 0.7 eV too high on average, and Al₂O₃'s and HfO₂'s on silicon 0.9 to 2.3 eV too high. Nine of the alloy channels weren't compared, SiGe among them. The channel's gap, which the barrier for electrons subtracts, is unchecked, as are the density, the permittivity and the bonds.", "properties": {}}, "caveats": ["The potential feels no long-range field, and it sets where the ions near the interface end up, and so the interface's dipole. Melting eight pairs again in r²SCAN moved their mean barriers by up to 0.7 eV, and the standard errors leave that out.", "A stack has a gap if r²SCAN gives it over 0.3 eV at its one k-point. The others are averaged in, and the mean is unsound if they are the majority.", "By our own rule, a cell is partly crystallised if its cations' strongest Bragg peak is over half a perfect crystal's. Glassy ones have 0.15 to 0.4 of it, and some lie between.", "The hybrid's gaps of these glasses can miss those of real films by about 2 eV either way. Silica's is 9.9 eV against a measured 8.9 (Afanas'ev and Stesmans, 2000)."], "this_stack": {"electron_barrier_ev": 5.455, "hole_barrier_ev": 3.015, "r2scan_gap_at_one_k_point_ev": 1.135}, "mean_of_all_stacks": {"electron_barrier_ev": 5.133, "hole_barrier_ev": 3.338, "percent_with_a_gap": 90.0}, "partly_crystallised": false, "strongest_bragg_peak_of_the_cations": 0.213, "mean_atom_of_the_channel_faces": {"bonds_to_insulator_anions": 2.562, "bonds_to_insulator_cations": 0.375, "bonds_along_the_face": 0.0, "share_with_under_four_bonds": 0.0}, "largest_force_left_ev_angstrom": 0.078, "quench_ps": 13.8, "structure_from_learned_potential": {"lattice_angstrom": [[12.219, 0.0, 0.0], [0.0, 12.219, 0.0], [0.0, 0.0, 34.812]], "sites_fractional": [["In", 0.0184, 0.0357, 0.4229], ["In", 0.2325, 0.2724, 0.4183], ["In", 0.0253, 0.5152, 0.4533], ["In", 0.2842, 0.7878, 0.4367], ["In", 0.4806, 0.0276, 0.4377], ["In", 0.728, 0.2066, 0.4564], ["In", 0.5431, 0.5319, 0.4213], ["In", 0.7683, 0.7826, 0.4377], ["As", 0.1162, 0.42, 0.3892], ["As", 0.3768, 0.1431, 0.387], ["As", 0.1353, 0.8785, 0.3927], ["As", 0.3845, 0.6434, 0.3919], ["As", 0.6484, 0.3618, 0.399], ["As", 0.8651, 0.1521, 0.3922], ["As", 0.6254, 0.9011, 0.3982], ["As", 0.8928, 0.6333, 0.4031], ["In", 0.0051, 0.2647, 0.3502], ["In", 0.2553, 0.005, 0.3486], ["In", 0.0049, 0.7501, 0.3519], ["In", 0.2636, 0.5148, 0.3477], ["In", 0.5152, 0.2627, 0.3493], ["In", 0.7577, 0.01, 0.3505], ["In", 0.515, 0.7668, 0.3501], ["In", 0.7641, 0.5059, 0.3544], ["As", 0.125, 0.125, 0.3071], ["As", 0.375, 0.375, 0.3071], ["As", 0.125, 0.625, 0.3071], ["As", 0.375, 0.875, 0.3071], ["As", 0.625, 0.125, 0.3071], ["As", 0.875, 0.375, 0.3071], ["As", 0.625, 0.625, 0.3071], ["As", 0.875, 0.875, 0.3071], ["In", 0.0, 0.0, 0.2632], ["In", 0.25, 0.25, 0.2632], ["In", 0.0, 0.5, 0.2632], ["In", 0.25, 0.75, 0.2632], ["In", 0.5, 0.0, 0.2632], ["In", 0.75, 0.25, 0.2632], ["In", 0.5, 0.5, 0.2632], ["In", 0.75, 0.75, 0.2632], ["As", 0.125, 0.375, 0.2194], ["As", 0.375, 0.125, 0.2194], ["As", 0.125, 0.875, 0.2194], ["As", 0.375, 0.625, 0.2194], ["As", 0.625, 0.375, 0.2194], ["As", 0.875, 0.125, 0.2194], ["As", 0.625, 0.875, 0.2194], ["As", 0.875, 0.625, 0.2194], ["In", 0.0, 0.25, 0.1755], ["In", 0.25, 0.0, 0.1755], ["In", 0.0, 0.75, 0.1755], ["In", 0.25, 0.5, 0.1755], ["In", 0.5, 0.25, 0.1755], ["In", 0.75, 0.0, 0.1755], ["In", 0.5, 0.75, 0.1755], ["In", 0.75, 0.5, 0.1755], ["As", 0.125, 0.125, 0.1316], ["As", 0.375, 0.375, 0.1316], ["As", 0.125, 0.625, 0.1316], ["As", 0.375, 0.875, 0.1316], ["As", 0.625, 0.125, 0.1316], ["As", 0.875, 0.375, 0.1316], ["As", 0.625, 0.625, 0.1316], ["As", 0.875, 0.875, 0.1316], ["In", 0.0188, 0.9791, 0.0899], ["In", 0.2521, 0.253, 0.0894], ["In", 0.9926, 0.5104, 0.0889], ["In", 0.2475, 0.7569, 0.0851], ["In", 0.5011, 0.9951, 0.0886], ["In", 0.7425, 0.2549, 0.0917], ["In", 0.4935, 0.5066, 0.0873], ["In", 0.7486, 0.7467, 0.0845], ["As", 0.1292, 0.3904, 0.049], ["As", 0.3766, 0.1272, 0.0448], ["As", 0.1133, 0.8569, 0.0359], ["As", 0.3731, 0.6323, 0.0378], ["As", 0.6177, 0.3719, 0.0481], ["As", 0.8683, 0.1042, 0.0619], ["As", 0.6076, 0.8632, 0.0427], ["As", 0.8794, 0.6219, 0.0356], ["In", 0.983, 0.2533, 0.0293], ["In", 0.2173, 0.028, 0.0087], ["In", 0.9631, 0.717, 0.9699], ["In", 0.2121, 0.5356, 0.0], ["In", 0.5318, 0.2172, 0.0031], ["In", 0.7634, 0.9822, 0.0111], ["In", 0.4896, 0.7498, 0.9847], ["In", 0.7631, 0.465, 0.0037], ["O", 0.9864, 0.7675, 0.9151], ["O", 0.5745, 0.0052, 0.8887], ["Si", 0.5019, 0.5732, 0.718], ["Si", 0.0116, 0.1078, 0.9581], ["O", 0.6746, 0.9994, 0.7675], ["O", 0.0762, 0.1718, 0.5115], ["O", 0.503, 0.0526, 0.8155], ["O", 0.0651, 0.447, 0.8861], ["Si", 0.0724, 0.3819, 0.5671], ["Si", 0.0388, 0.0219, 0.6158], ["Si", 0.3776, 0.615, 0.9097], ["O", 0.6315, 0.7188, 0.9519], ["O", 0.26, 0.5688, 0.8875], ["Si", 0.8194, 0.7434, 0.6955], ["Si", 0.8067, 0.1114, 0.6182], ["O", 0.583, 0.3958, 0.5636], ["Al", 0.4848, 0.7779, 0.8366], ["O", 0.5315, 0.1587, 0.471], ["Al", 0.4547, 0.3699, 0.5826], ["Al", 0.6824, 0.6048, 0.9232], ["Al", 0.9466, 0.556, 0.6131], ["Si", 0.1568, 0.3142, 0.6472], ["O", 0.3121, 0.8847, 0.5507], ["O", 0.2597, 0.6235, 0.659], ["O", 0.6849, 0.4813, 0.9504], ["O", 0.4613, 0.484, 0.6799], ["O", 0.0964, 0.5901, 0.9593], ["Si", 0.9895, 0.7866, 0.6306], ["Al", 0.9605, 0.4077, 0.6962], ["Al", 0.6243, 0.361, 0.9299], ["O", 0.7777, 0.8376, 0.9002], ["O", 0.9618, 0.6621, 0.7871], ["Al", 0.7526, 0.8564, 0.6211], ["Al", 0.6852, 0.511, 0.5885], ["Si", 0.8701, 0.7443, 0.8938], ["Si", 0.1918, 0.0867, 0.6803], ["O", 0.7554, 0.6313, 0.6888], ["O", 0.5503, 0.1315, 0.5501], ["O", 0.1605, 0.7217, 0.557], ["Si", 0.1791, 0.9857, 0.9176], ["O", 0.9406, 0.9952, 0.5217], ["O", 0.6468, 0.7869, 0.6415], ["Si", 0.1902, 0.7911, 0.7396], ["O", 0.9913, 0.8999, 0.6074], ["O", 0.4247, 0.7079, 0.8798], ["Si", 0.0841, 0.3876, 0.8451], ["Si", 0.669, 0.3978, 0.5274], ["O", 0.0902, 0.7685, 0.6595], ["O", 0.1668, 0.0648, 0.8821], ["Si", 0.5601, 0.4785, 0.8574], ["O", 0.9361, 0.7127, 0.7142], ["Al", 0.7955, 0.9329, 0.7549], ["O", 0.059, 0.2553, 0.8461], ["O", 0.8731, 0.2073, 0.7998], ["Si", 0.5492, 0.3918, 0.6584], ["Si", 0.4642, 0.6274, 0.5907], ["Al", 0.6901, 0.529, 0.7809], ["O", 0.9029, 0.0365, 0.7451], ["Si", 0.2683, 0.7783, 0.5722], ["O", 0.365, 0.9232, 0.464], ["O", 0.6852, 0.2748, 0.5112], ["O", 0.0921, 0.0542, 0.5739], ["O", 0.9477, 0.0932, 0.8614], ["O", 0.3928, 0.3045, 0.5403], ["O", 0.5755, 0.3722, 0.8844], ["O", 0.2696, 0.5829, 0.8071], ["O", 0.8215, 0.6432, 0.9222], ["Si", 0.7352, 0.2709, 0.6854], ["O", 0.2716, 0.0547, 0.9464], ["Si", 0.2224, 0.7489, 0.658], ["Si", 0.5307, 0.7689, 0.6607], ["Al", 0.7292, 0.8312, 0.9461], ["O", 0.2645, 0.2869, 0.4811], ["O", 0.9226, 0.7061, 0.5295], ["O", 0.6094, 0.5839, 0.8811], ["Si", 0.0596, 0.0447, 0.5301], ["O", 0.0125, 0.4273, 0.8088], ["Si", 0.2957, 0.5068, 0.8432], ["O", 0.8518, 0.8492, 0.7903], ["Si", 0.9305, 0.4178, 0.772], ["O", 0.1582, 0.9946, 0.5033], ["O", 0.9406, 0.1053, 0.625], ["O", 0.4121, 0.8932, 0.8611], ["O", 0.786, 0.8489, 0.4989], ["O", 0.7127, 0.6696, 0.5196], ["O", 0.4382, 0.5134, 0.9284], ["O", 0.0318, 0.3503, 0.4672], ["Si", 0.8376, 0.9741, 0.4928], ["Si", 0.8509, 0.7245, 0.8041], ["Si", 0.3521, 0.6541, 0.7793], ["O", 0.6088, 0.4712, 0.816], ["Si", 0.3666, 0.1333, 0.9243], ["O", 0.5078, 0.3356, 0.9611], ["O", 0.0339, 0.5086, 0.5754], ["Si", 0.8043, 0.7561, 0.5349], ["O", 0.692, 0.1495, 0.9969], ["Si", 0.4728, 0.0148, 0.8578], ["O", 0.1293, 0.6723, 0.7369], ["Al", 0.2075, 0.1469, 0.4876], ["O", 0.4688, 0.879, 0.6708], ["Al", 0.1477, 0.5092, 0.9203], ["O", 0.6086, 0.3134, 0.6883], ["Si", 0.2923, 0.3724, 0.5165], ["O", 0.2737, 0.72, 0.4876], ["O", 0.0756, 0.1314, 0.9986], ["O", 0.7228, 0.2585, 0.934], ["Si", 0.7853, 0.2093, 0.9698], ["O", 0.0732, 0.3419, 0.6803], ["O", 0.2894, 0.7681, 0.7697], ["O", 0.6448, 0.4683, 0.6384], ["O", 0.4585, 0.6964, 0.6291], ["O", 0.7656, 0.4579, 0.549], ["O", 0.2128, 0.1973, 0.6553], ["Si", 0.6211, 0.6149, 0.4935], ["O", 0.3337, 0.0987, 0.509], ["O", 0.9889, 0.6869, 0.6011], ["O", 0.0667, 0.9911, 0.9443], ["Al", 0.6867, 0.1432, 0.539], ["O", 0.7439, 0.6582, 0.7911], ["O", 0.6229, 0.4786, 0.493], ["Al", 0.0506, 0.0197, 0.751], ["O", 0.8816, 0.205, 0.4837], ["O", 0.8107, 0.385, 0.6847], ["O", 0.1129, 0.8905, 0.7496], ["O", 0.8035, 0.5594, 0.6118], ["O", 0.4778, 0.3238, 0.6284], ["O", 0.852, 0.3099, 0.9919], ["O", 0.2542, 0.4002, 0.642], ["O", 0.6022, 0.5223, 0.7398], ["Al", 0.8707, 0.1822, 0.7504], ["O", 0.8829, 0.9553, 0.4497], ["O", 0.945, 0.3145, 0.7415], ["O", 0.3707, 0.6813, 0.5607], ["O", 0.7834, 0.1437, 0.574], ["Al", 0.3663, 0.8271, 0.907], ["O", 0.0822, 0.5756, 0.501], ["O", 0.217, 0.4021, 0.8392], ["O", 0.7562, 0.9944, 0.628], ["O", 0.7666, 0.8469, 0.7152], ["O", 0.8658, 0.7911, 0.6511], ["Si", 0.9818, 0.2729, 0.4995], ["O", 0.3865, 0.584, 0.7414], ["O", 0.9428, 0.5151, 0.6606], ["O", 0.2656, 0.8024, 0.6179], ["O", 0.877, 0.1082, 0.9646], ["O", 0.5277, 0.6877, 0.6977], ["Al", 0.7836, 0.5174, 0.6614], ["O", 0.1067, 0.0998, 0.7148], ["O", 0.4582, 0.6791, 0.8036], ["O", 0.1892, 0.3794, 0.5448], ["O", 0.8071, 0.4462, 0.778], ["O", 0.2473, 0.44, 0.9508], ["O", 0.6574, 0.9563, 0.9567], ["O", 0.4824, 0.1011, 0.9489], ["O", 0.0375, 0.2047, 0.929], ["O", 0.984, 0.5062, 0.7378], ["O", 0.3382, 0.4894, 0.5051], ["Si", 0.549, 0.9889, 0.9337], ["Al", 0.4589, 0.1726, 0.5164], ["O", 0.3061, 0.0367, 0.6942], ["O", 0.7752, 0.8145, 0.574], ["O", 0.3525, 0.7057, 0.9434], ["O", 0.1567, 0.1309, 0.4407], ["O", 0.4669, 0.9443, 0.7506], ["O", 0.2314, 0.8689, 0.9117], ["Al", 0.0462, 0.6438, 0.5435], ["O", 0.4607, 0.8884, 0.9408], ["O", 0.5833, 0.6079, 0.5748], ["O", 0.0601, 0.0914, 0.7943], ["Al", 0.3012, 0.9536, 0.5088], ["O", 0.8767, 0.7106, 0.8499], ["Al", 0.0589, 0.1553, 0.8834], ["O", 0.6535, 0.6435, 0.4485], ["Al", 0.3817, 0.3845, 0.9405], ["Si", 0.0027, 0.6413, 0.7444], ["Si", 0.5588, 0.9619, 0.7839], ["O", 0.5762, 0.8594, 0.8133], ["O", 0.8305, 0.8429, 0.982], ["Al", 0.3353, 0.5093, 0.6486], ["O", 0.4218, 0.4861, 0.8522], ["O", 0.9752, 0.3305, 0.5412], ["Al", 0.3602, 0.6309, 0.5094], ["O", 0.087, 0.3154, 0.6062], ["O", 0.3332, 0.2571, 0.9264], ["Si", 0.9717, 0.1489, 0.8209], ["O", 0.4963, 0.6501, 0.4968], ["O", 0.7608, 0.1973, 0.721], ["Al", 0.3987, 0.9397, 0.7075], ["O", 0.1319, 0.0085, 0.6474], ["O", 0.405, 0.5067, 0.6001], ["O", 0.388, 0.0955, 0.8807], ["O", 0.7348, 0.0583, 0.4983], ["O", 0.7587, 0.2096, 0.6449], ["O", 0.2612, 0.8108, 0.6984]]}, "structure_after_r2scan": {"lattice_angstrom": [[12.219, 0.0, 0.0], [0.0, 12.219, 0.0], [0.0, 0.0, 34.812]], "sites_fractional": [["In", 0.0041, 0.0294, 0.4244], ["In", 0.2183, 0.2594, 0.422], ["In", 0.0243, 0.493, 0.4545], ["In", 0.2754, 0.7749, 0.4367], ["In", 0.4737, 0.0153, 0.438], ["In", 0.7224, 0.1842, 0.4586], ["In", 0.5248, 0.5297, 0.4249], ["In", 0.7666, 0.7682, 0.4376], ["As", 0.1136, 0.4106, 0.3893], ["As", 0.3704, 0.1381, 0.3887], ["As", 0.1264, 0.8735, 0.3943], ["As", 0.3791, 0.6417, 0.3897], ["As", 0.6367, 0.3606, 0.4023], ["As", 0.8551, 0.1483, 0.3921], ["As", 0.623, 0.8912, 0.3994], ["As", 0.891, 0.6212, 0.4031], ["In", 0.0004, 0.2583, 0.3501], ["In", 0.2497, 0.999, 0.3502], ["In", 0.9997, 0.7448, 0.3525], ["In", 0.2593, 0.5094, 0.3477], ["In", 0.511, 0.2594, 0.3511], ["In", 0.7514, 0.0033, 0.3509], ["In", 0.5136, 0.7644, 0.3498], ["In", 0.7559, 0.4994, 0.356], ["As", 0.125, 0.125, 0.3071], ["As", 0.375, 0.375, 0.3071], ["As", 0.125, 0.625, 0.3071], ["As", 0.375, 0.875, 0.3071], ["As", 0.625, 0.125, 0.3071], ["As", 0.875, 0.375, 0.3071], ["As", 0.625, 0.625, 0.3071], ["As", 0.875, 0.875, 0.3071], ["In", 0.0, 0.0, 0.2632], ["In", 0.25, 0.25, 0.2632], ["In", 0.0, 0.5, 0.2632], ["In", 0.25, 0.75, 0.2632], ["In", 0.5, 0.0, 0.2632], ["In", 0.75, 0.25, 0.2632], ["In", 0.5, 0.5, 0.2632], ["In", 0.75, 0.75, 0.2632], ["As", 0.125, 0.375, 0.2194], ["As", 0.375, 0.125, 0.2194], ["As", 0.125, 0.875, 0.2194], ["As", 0.375, 0.625, 0.2194], ["As", 0.625, 0.375, 0.2194], ["As", 0.875, 0.125, 0.2194], ["As", 0.625, 0.875, 0.2194], ["As", 0.875, 0.625, 0.2194], ["In", 0.0, 0.25, 0.1755], ["In", 0.25, 0.0, 0.1755], ["In", 0.0, 0.75, 0.1755], ["In", 0.25, 0.5, 0.1755], ["In", 0.5, 0.25, 0.1755], ["In", 0.75, 0.0, 0.1755], ["In", 0.5, 0.75, 0.1755], ["In", 0.75, 0.5, 0.1755], ["As", 0.125, 0.125, 0.1316], ["As", 0.375, 0.375, 0.1316], ["As", 0.125, 0.625, 0.1316], ["As", 0.375, 0.875, 0.1316], ["As", 0.625, 0.125, 0.1316], ["As", 0.875, 0.375, 0.1316], ["As", 0.625, 0.625, 0.1316], ["As", 0.875, 0.875, 0.1316], ["In", 0.0217, 0.9767, 0.0899], ["In", 0.2551, 0.2494, 0.0889], ["In", 0.9955, 0.5067, 0.0878], ["In", 0.2495, 0.7535, 0.0849], ["In", 0.5045, 0.9914, 0.088], ["In", 0.7458, 0.2512, 0.0913], ["In", 0.4962, 0.503, 0.0865], ["In", 0.7509, 0.7428, 0.0837], ["As", 0.1297, 0.3832, 0.048], ["As", 0.3771, 0.1207, 0.0444], ["As", 0.1124, 0.8499, 0.0367], ["As", 0.3716, 0.6253, 0.0373], ["As", 0.6174, 0.3641, 0.0474], ["As", 0.8668, 0.096, 0.0615], ["As", 0.6073, 0.8548, 0.0421], ["As", 0.8804, 0.6152, 0.0343], ["In", 0.9841, 0.2439, 0.0291], ["In", 0.2192, 0.0173, 0.0088], ["In", 0.9584, 0.6978, 0.9653], ["In", 0.2119, 0.5268, 0.9981], ["In", 0.5336, 0.2055, 0.0026], ["In", 0.7666, 0.97, 0.0092], ["In", 0.4869, 0.7368, 0.9834], ["In", 0.7646, 0.4539, 0.003], ["O", 0.9824, 0.7537, 0.9108], ["O", 0.5722, 0.9871, 0.8884], ["Si", 0.4965, 0.5442, 0.7174], ["Si", 0.0125, 0.0942, 0.9589], ["O", 0.677, 0.9798, 0.7684], ["O", 0.0762, 0.1464, 0.5131], ["O", 0.5032, 0.0355, 0.8155], ["O", 0.0648, 0.4244, 0.8852], ["Si", 0.0628, 0.3543, 0.5673], ["Si", 0.0364, 0.9924, 0.6172], ["Si", 0.3751, 0.5975, 0.9087], ["O", 0.6295, 0.7035, 0.9515], ["O", 0.2581, 0.5493, 0.8866], ["Si", 0.8169, 0.7186, 0.6963], ["Si", 0.8054, 0.0828, 0.6208], ["O", 0.5757, 0.373, 0.5615], ["Al", 0.4799, 0.7603, 0.8357], ["O", 0.5314, 0.1425, 0.4726], ["Al", 0.4517, 0.3446, 0.5828], ["Al", 0.6802, 0.5894, 0.9228], ["Al", 0.9361, 0.5302, 0.613], ["Si", 0.1494, 0.2852, 0.6462], ["O", 0.3124, 0.8561, 0.5507], ["O", 0.2542, 0.5919, 0.6582], ["O", 0.6846, 0.4668, 0.9501], ["O", 0.4543, 0.4544, 0.6799], ["O", 0.093, 0.574, 0.957], ["Si", 0.9833, 0.7574, 0.6294], ["Al", 0.9565, 0.3816, 0.6961], ["Al", 0.6241, 0.3465, 0.9294], ["O", 0.7715, 0.8204, 0.8985], ["O", 0.9592, 0.6366, 0.7876], ["Al", 0.7482, 0.8297, 0.6222], ["Al", 0.6796, 0.4916, 0.5915], ["Si", 0.8642, 0.7282, 0.8914], ["Si", 0.188, 0.0583, 0.6805], ["O", 0.7522, 0.6061, 0.6917], ["O", 0.5498, 0.1126, 0.5516], ["O", 0.1549, 0.6967, 0.5552], ["Si", 0.1785, 0.9701, 0.9183], ["O", 0.941, 0.9699, 0.5219], ["O", 0.6414, 0.759, 0.6413], ["Si", 0.187, 0.7647, 0.738], ["O", 0.9881, 0.8718, 0.6073], ["O", 0.4219, 0.6908, 0.879], ["Si", 0.0843, 0.3651, 0.844], ["Si", 0.6751, 0.3735, 0.5304], ["O", 0.0826, 0.7323, 0.6579], ["O", 0.1677, 0.0498, 0.883], ["Si", 0.5592, 0.4609, 0.8568], ["O", 0.9337, 0.6892, 0.7151], ["Al", 0.7944, 0.9096, 0.7544], ["O", 0.06, 0.2328, 0.8452], ["O", 0.873, 0.1798, 0.8005], ["Si", 0.5441, 0.3636, 0.659], ["Si", 0.4572, 0.6014, 0.591], ["Al", 0.6872, 0.5041, 0.7788], ["O", 0.9015, 0.0124, 0.7448], ["Si", 0.2639, 0.7493, 0.5709], ["O", 0.3632, 0.9038, 0.4645], ["O", 0.6971, 0.2509, 0.5145], ["O", 0.0897, 0.0276, 0.5755], ["O", 0.9491, 0.0724, 0.863], ["O", 0.3859, 0.2789, 0.5418], ["O", 0.5743, 0.355, 0.884], ["O", 0.2679, 0.5648, 0.8071], ["O", 0.82, 0.6299, 0.9228], ["Si", 0.731, 0.2453, 0.6869], ["O", 0.2722, 0.039, 0.9469], ["Si", 0.2153, 0.7169, 0.6568], ["Si", 0.525, 0.742, 0.6604], ["Al", 0.7269, 0.8159, 0.945], ["O", 0.261, 0.26, 0.4828], ["O", 0.9143, 0.679, 0.5282], ["O", 0.6085, 0.5664, 0.8807], ["Si", 0.0592, 0.0194, 0.5315], ["O", 0.011, 0.4036, 0.808], ["Si", 0.2947, 0.4869, 0.8426], ["O", 0.8497, 0.8247, 0.7896], ["Si", 0.9277, 0.3929, 0.7717], ["O", 0.1593, 0.9708, 0.5047], ["O", 0.9391, 0.0753, 0.628], ["O", 0.4088, 0.8765, 0.8606], ["O", 0.7837, 0.8276, 0.4995], ["O", 0.7006, 0.6532, 0.5223], ["O", 0.4371, 0.498, 0.9281], ["O", 0.0374, 0.3236, 0.4668], ["Si", 0.8348, 0.9529, 0.4941], ["Si", 0.8457, 0.6993, 0.8024], ["Si", 0.3505, 0.6328, 0.7785], ["O", 0.6077, 0.4527, 0.8155], ["Si", 0.3664, 0.1173, 0.9242], ["O", 0.5077, 0.3218, 0.9607], ["O", 0.0235, 0.4799, 0.5761], ["Si", 0.7993, 0.7347, 0.5355], ["O", 0.6933, 0.1375, 0.9975], ["Si", 0.4707, 0.9976, 0.8575], ["O", 0.1269, 0.6448, 0.7376], ["Al", 0.2069, 0.1197, 0.4885], ["O", 0.4661, 0.8529, 0.6718], ["Al", 0.1463, 0.49, 0.9189], ["O", 0.6034, 0.2846, 0.6887], ["Si", 0.285, 0.3455, 0.5183], ["O", 0.2773, 0.6924, 0.4852], ["O", 0.0757, 0.1198, 0.9993], ["O", 0.7224, 0.2443, 0.9343], ["Si", 0.7861, 0.1971, 0.9701], ["O", 0.0708, 0.3181, 0.6802], ["O", 0.2891, 0.7462, 0.7673], ["O", 0.6397, 0.4418, 0.6398], ["O", 0.4505, 0.6751, 0.6282], ["O", 0.7658, 0.4304, 0.556], ["O", 0.2028, 0.167, 0.654], ["Si", 0.6273, 0.5868, 0.4931], ["O", 0.3349, 0.0747, 0.51], ["O", 0.9807, 0.6597, 0.5987], ["O", 0.0668, 0.9769, 0.9456], ["Al", 0.6869, 0.1202, 0.5419], ["O", 0.7411, 0.6342, 0.7867], ["O", 0.6476, 0.4538, 0.4938], ["Al", 0.0487, 0.993, 0.7511], ["O", 0.8876, 0.1745, 0.4801], ["O", 0.8051, 0.3601, 0.6861], ["O", 0.1088, 0.8632, 0.7486], ["O", 0.7939, 0.546, 0.6149], ["O", 0.4758, 0.2962, 0.6281], ["O", 0.8527, 0.2986, 0.9917], ["O", 0.2494, 0.3676, 0.6393], ["O", 0.5977, 0.4919, 0.7383], ["Al", 0.8679, 0.1568, 0.7512], ["O", 0.8742, 0.9382, 0.45], ["O", 0.9425, 0.2888, 0.7417], ["O", 0.3669, 0.6521, 0.559], ["O", 0.7842, 0.1145, 0.5765], ["Al", 0.363, 0.8097, 0.9064], ["O", 0.0761, 0.5457, 0.5037], ["O", 0.217, 0.3813, 0.8382], ["O", 0.7525, 0.967, 0.6308], ["O", 0.7651, 0.8248, 0.7146], ["O", 0.8615, 0.7616, 0.651], ["Si", 0.9834, 0.2451, 0.4984], ["O", 0.3836, 0.5572, 0.7417], ["O", 0.9364, 0.4877, 0.6603], ["O", 0.2584, 0.7704, 0.6166], ["O", 0.8776, 0.0949, 0.9656], ["O", 0.5222, 0.6578, 0.6965], ["Al", 0.7784, 0.4935, 0.6634], ["O", 0.1059, 0.0739, 0.7156], ["O", 0.4561, 0.6605, 0.8028], ["O", 0.1813, 0.3525, 0.546], ["O", 0.8042, 0.4203, 0.7781], ["O", 0.2464, 0.4251, 0.9505], ["O", 0.6552, 0.9405, 0.9563], ["O", 0.4819, 0.0846, 0.9489], ["O", 0.0376, 0.1902, 0.9293], ["O", 0.9795, 0.4814, 0.7375], ["O", 0.329, 0.4613, 0.5052], ["Si", 0.5468, 0.9727, 0.9332], ["Al", 0.4575, 0.1522, 0.5182], ["O", 0.3048, 0.0124, 0.694], ["O", 0.7746, 0.7945, 0.5747], ["O", 0.349, 0.6882, 0.9424], ["O", 0.1519, 0.1102, 0.4418], ["O", 0.4692, 0.9294, 0.7506], ["O", 0.2292, 0.8528, 0.9128], ["Al", 0.0369, 0.619, 0.5451], ["O", 0.4583, 0.8718, 0.9403], ["O", 0.5767, 0.5825, 0.5757], ["O", 0.0584, 0.0614, 0.7952], ["Al", 0.3025, 0.9303, 0.51], ["O", 0.8619, 0.6842, 0.8487], ["Al", 0.0588, 0.1387, 0.884], ["O", 0.6579, 0.6265, 0.4491], ["Al", 0.3813, 0.3691, 0.9399], ["Si", 1.0, 0.6159, 0.7448], ["Si", 0.5601, 0.9447, 0.7844], ["O", 0.5738, 0.8411, 0.8134], ["O", 0.8303, 0.8279, 0.9803], ["Al", 0.3282, 0.4772, 0.6482], ["O", 0.4207, 0.4685, 0.8521], ["O", 0.9681, 0.3045, 0.5394], ["Al", 0.3582, 0.6007, 0.508], ["O", 0.0753, 0.2854, 0.6061], ["O", 0.3329, 0.241, 0.9268], ["Si", 0.9722, 0.1225, 0.8215], ["O", 0.4952, 0.6003, 0.4915], ["O", 0.7559, 0.1738, 0.7231], ["Al", 0.4042, 0.924, 0.7075], ["O", 0.1288, 0.9754, 0.649], ["O", 0.4, 0.4802, 0.6005], ["O", 0.3874, 0.0789, 0.8808], ["O", 0.7333, 0.0369, 0.5009], ["O", 0.7581, 0.1827, 0.647], ["O", 0.2518, 0.7809, 0.6962]]}, "definitions": "The barrier for holes is the channel's valence edge less the insulator's, and that for electrons is the insulator's conduction edge less the channel's. By our own rule, the glass's valence edge passes over one filled level for every 20 anions, which in oxides usually puts it 0.2 to 0.7 eV under the highest, and with nitrogen can put it further. Its conduction edge passes over up to as many empty levels that are spread over fewer than ten atoms.", "run_times": ["r²SCAN and HSE06 on the channel's crystal in our DFT code (8 atoms): 52 s on 16 vCPUs (AMD EPYC).", "melt, quench and vibrations of the glass with PET-MAD, 6 runs (112 atoms): 2,626 to 3,510 s each on 4 vCPUs (AMD EPYC).", "r²SCAN relaxation of the glass in our DFT code, 6 runs (112 atoms): 91 to 248 s each on 16 vCPUs (AMD EPYC, Intel Xeon).", "levels of the glass in our DFT code, once with HSE06 and twice with dielectric-dependent PBE0, 6 runs (112 atoms): 170 to 353 s each on 16 vCPUs (AMD EPYC, Intel Xeon).", "melt and quench of the insulator on the channel with PET-MAD, 10 runs (282 atoms): 1,444 to 2,206 s each on 16 vCPUs (AMD EPYC).", "r²SCAN relaxation of the stack in our DFT code, 10 runs (282 atoms): 277 to 1,041 s each on 16 vCPUs (AMD EPYC, Intel Xeon)."]}